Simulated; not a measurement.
{"molecule": "MoO2Cl(NEtMe)", "what": "How chloro(ethylmethylamido)dioxomolybdenum ionises, takes up an electron and breaks into ions, in the gas", "formula": "C3H8ClMoNO2", "ligands": {"NEtMe": "ethylmethylamido"}, "about": "Each species is calculated as one molecule in vacuum, in its lowest form found. Molecules are chosen to fill series, and some have never been made.", "series": ["The ions of MoO2ClX, in the gas", "Ions by the loss of O from MoO2ClX, in the gas", "Ions by the loss of Cl from MoO2ClX, in the gas", "Ions by the loss of X from MoO2ClX, in the gas"], "method": {"program": "PySCF 2.15.1, with density fitting. Our own code converges most of its orbitals, by direct minimisation, moves the atoms, and does some of its sums in a faster order.", "structures": "Relaxed in ωB97X-D3(BJ) and def2-TZVP (def2-SVP on C and H past 12 atoms), with core potentials beyond Kr, and with diffuse s and p functions for an anion. Differences of its forces gave the harmonic vibrations. Hirshfeld's charges and spins rest on spherical, spin-restricted Hartree–Fock atoms in their ground configurations, with fractional fillings.", "search": "A neutral's shapes, conformers and spins were searched with the learned potential OrbMol-v2, and then with DFT. Each ion was relaxed in its likely spins, first in def2-SVP, from the neutral's structure, from forms that the potential proposed and, with up to 8 atoms, from stretched and bent ones. It's the lowest form that any start reached, even if its bonds changed. Other isomers weren't searched for, and may lie lower.", "energies": "Differences of single points on those structures, with all electrons and scalar relativity (X2C), in x2c-TZVPPall with diffuse s, p and d functions (on H, x2c-TZVPall with a diffuse s). Each electronic state is the lowest found in ωB97X-D3(BJ), and the other methods start from it. Open shells are unrestricted, and so is a singlet where that was found to lower it. The main method is ωB97M-V, whose VV10 term is added after convergence, and B2GP-PLYP is a double hybrid. Each species has the spin that is lowest in ωB97M-V, unless all three other functionals put another lower. PBE0, and r²SCAN more so, tend to spread a hole or an extra electron too widely, which makes such ions too stable. An anion counts only if it holds its electron, in ωB97M-V and at its own structure, since the energy of one that doesn't depends on the basis.", "shared_terms": "Every method's value includes the same spin–orbit shift, from two-component X2C with Boettger's screening, in a split-valence basis, with 30% exact and 70% non-collinear Slater exchange, whose spin part is scaled where a transition metal's spin would otherwise change. In tests that scaling itself lowered a state by up to 0.14 eV (2% of an ionisation energy), and which states had it isn't recorded. The shift can also miss much of a degenerate level's lowering, which matters most in small radicals of heavy metals. Adiabatic values and thresholds are for 0 K, with the same unscaled zero-point energies. Vertical ones have none. An affinity is positive where the anion lies below the neutral.", "neutrals_whose_search_was_refined_in_PBE0-D3(BJ)_in_dft": ["MoO2(NEtMe)", "MoO2Cl", "NEtMe"]}, "checks_against_measurements": ["On 24 measured vertical ionisation energies of transition metals' compounds (d⁰ and d¹⁰ halides and oxides, metallocenes and two carbonyls), ωB97M-V is off by a mean of 0.22 eV (2.3%), which passes the limit of 5% that was set beforehand, as do its trends. It had no case like this one, so this counts as unchecked.", "On 23 measured adiabatic ionisation energies of transition metals' compounds (small oxides, carbonyls, Cp compounds and three monofluorides), ωB97M-V is off by a mean of 0.22 eV (2.9%), which passes the limit of 5% that was set beforehand, as do its trends. It had no case like this one, so this counts as unchecked.", "On 36 measured adiabatic electron affinities of transition metals' compounds (mostly oxides and carbonyls, with only two halides), ωB97M-V is off by a mean of 0.20 eV (9.8%), which passes the limit of 12% that was set beforehand, as do its trends. It had no case like this one, so this counts as unchecked.", "On 14 measured vertical detachment energies (two thirds of them of metal halides' closed-shell anions), ωB97M-V is off by a mean of 0.13 eV (2.7%), but that is too few to judge. It gave no value for 1 more. Its mean signed error is -2.0%, and its largest is 0.22 eV. Its differences between related molecules are 17% off, and 5 of the 5 that are clearly not zero have the right sign. The other methods' mean errors are PBE0-D3(BJ) 11.1% on 14, r²SCAN-D4 15.0% on 14, B2GP-PLYP-D3(BJ) 5.4% on 14, CCSD(T) 1.2% on 14.", "On 16 measured thresholds of dissociative ionisation (of halomethanes, three hydrides and three carbonyls), ωB97M-V is off by a mean of 0.25 eV (2.1%), which passes the limit of 3% that was set beforehand, as do its trends. It had no case like this one, so this counts as unchecked.", "Vertical affinities and the other thresholds have no check of their own."], "check_of_the_search": "120 of these molecules, of up to 25 atoms, were drawn at random and calculated again from other starts, with twice the search. Of 63 main-group ones, 59 kept their ionisation energies and adiabatic affinity within 0.05 eV (about 0.5% of an ionisation energy), and in 1 a value changed by over 0.2 eV or only one search found the ion. Of 57 with a transition metal, 54 kept their ionisation energies and adiabatic affinity within 0.05 eV (about 0.5% of an ionisation energy), and in none a value changed by over 0.2 eV or only one search found the ion.", "check_in_a_second_code": "Psi4 1.11 repeated ωB97M-V's single points for 56 small molecules drawn at random, from its own first guess and with no search for the electronic state. Of 99 adiabatic ionisation energies and affinities, 88 agree within 0.02 eV (about 0.2% of an ionisation energy, or 1% of an affinity), and 9 differ by over 0.1 eV. In 8 of those Psi4's total energies are the higher, as they would be if it stopped in a higher state. The median difference is 0.3 meV. ", "doubts": ["Some of these results are doubtful; see the notes after them."], "ionisation": {"vertical_ionisation_energy": {"eV": {"ωB97M-V": 9.51, "PBE0-D3(BJ)": 9.34, "r²SCAN-D4": 9.18, "B2GP-PLYP-D3(BJ)": 9.44}, "agreement": "They agree on its sign, and span 0.33 eV (3% of ωB97M-V's).", "of_which_eV": {"spin–orbit": 0.0}}, "adiabatic_ionisation_energy": {"eV": {"ωB97M-V": 8.91, "PBE0-D3(BJ)": 8.81, "r²SCAN-D4": 8.72, "B2GP-PLYP-D3(BJ)": 8.92}, "agreement": "They agree on its sign, and span 0.20 eV (2% of ωB97M-V's).", "of_which_eV": {"zero-point": -0.06, "spin–orbit": 0.0}}, "the_ion's_relaxation_from_the_neutral's_structure_in_ωB97M-V_eV": -0.54, "the_orbital_that_is_emptied_in_ωB97M-V": {"percent_on": {"N 2p": 56, "O 2p": 11, "H 1s": 10, "C 2p": 8, "Cl 3p": 6, "Mo 4d": 6}, "rms_radius_Å": 1.9, "without_that_electron_it_is_a": "doublet"}}, "attachment": {"vertical_electron_affinity": {"eV": {"ωB97M-V": 0.81, "PBE0-D3(BJ)": 0.66, "r²SCAN-D4": 0.5, "B2GP-PLYP-D3(BJ)": 0.27}, "agreement": "They agree on its sign, and span 0.54 eV (67% of ωB97M-V's).", "of_which_eV": {"spin–orbit": 0.01}}, "adiabatic_electron_affinity": {"eV": {"ωB97M-V": 1.79, "PBE0-D3(BJ)": 1.61, "r²SCAN-D4": 1.44, "B2GP-PLYP-D3(BJ)": 1.35}, "agreement": "They agree on its sign, and span 0.44 eV (25% of ωB97M-V's).", "of_which_eV": {"zero-point": 0.07, "spin–orbit": 0.0}}, "anion's_vertical_detachment_energy": {"eV": {"ωB97M-V": 2.74, "PBE0-D3(BJ)": 2.54, "r²SCAN-D4": 2.25, "B2GP-PLYP-D3(BJ)": 2.14}, "agreement": "They agree on its sign, and span 0.60 eV (22% of ωB97M-V's).", "of_which_eV": {"spin–orbit": 0.0}}, "the_ion's_relaxation_from_the_neutral's_structure_in_ωB97M-V_eV": -0.92, "the_extra_electron's_orbital_in_the_relaxed_anion_in_ωB97M-V": {"percent_on": {"Mo 4d": 63, "O 2p": 18, "Cl 3p": 8, "beyond the free atoms' filled and partly filled shells": 5}, "rms_radius_Å": 1.6, "without_that_electron_it_is_a": "singlet"}}, "breaking": {"a_threshold_is": "The least energy that an electron has to bring, for two parts at rest in their lowest forms. An ion can appear later than that, since no barrier or rate of breaking is calculated, and attachment happens only at the molecule's resonances, which aren't calculated either. A negative threshold means that the step gives out energy. To break a bond into neutrals or an ion pair, an electron usually has to excite the molecule first, which can take several eV more than the energy given. Only the breaks that are listed were calculated, and another, such as one within a ligand or the loss of H2 or HX, may need less.", "breaks": [{"parts": [{"species": "MoOCl(NEtMe)", "name": "chloro(ethylmethylamido)oxomolybdenum", "spins": {"MoOCl(NEtMe)": "triplet", "MoOCl(NEtMe)⁺": "doublet", "MoOCl(NEtMe)⁻": "doublet"}, "in_ωB97M-V_eV": {"adiabatic ionisation energy": 7.43, "adiabatic electron affinity": 1.41}}, {"species": "O", "name": "oxygen atom", "spins": {"O": "triplet", "O⁺": "quartet", "O⁻": "doublet"}, "in_ωB97M-V_eV": {"adiabatic ionisation energy": 13.79, "adiabatic electron affinity": 1.47}}], "thresholds": [{"bond dissociation energy at 0 K": "MoO2Cl(NEtMe) → MoOCl(NEtMe) + O", "eV": {"ωB97M-V": 6.26, "PBE0-D3(BJ)": 6.33, "r²SCAN-D4": 6.8, "B2GP-PLYP-D3(BJ)": 6.87}, "agreement": "They agree on its sign, and span 0.61 eV (10% of ωB97M-V's).", "of_which_eV": {"zero-point": -0.12, "spin–orbit": 0.0}}, {"dissociative ionisation": "e⁻ + MoO2Cl(NEtMe) → MoOCl(NEtMe)⁺ + O + 2 e⁻", "eV": {"ωB97M-V": 13.68, "PBE0-D3(BJ)": 13.63, "r²SCAN-D4": 13.91, "B2GP-PLYP-D3(BJ)": 14.26}, "agreement": "They agree on its sign, and span 0.63 eV (5% of ωB97M-V's).", "of_which_eV": {"zero-point": -0.1, "spin–orbit": 0.0}, "dissociation_energy_of_MoO2Cl(NEtMe)⁺_into_these_in_ωB97M-V_eV": 4.77}, {"dissociative ionisation": "e⁻ + MoO2Cl(NEtMe) → MoOCl(NEtMe) + O⁺ + 2 e⁻", "eV": {"ωB97M-V": 20.04, "PBE0-D3(BJ)": 20.15, "r²SCAN-D4": 20.49, "B2GP-PLYP-D3(BJ)": 20.52}, "agreement": "They agree on its sign, and span 0.48 eV (2% of ωB97M-V's).", "of_which_eV": {"zero-point": -0.12, "spin–orbit": 0.0}, "dissociation_energy_of_MoO2Cl(NEtMe)⁺_into_these_in_ωB97M-V_eV": 11.13}, {"dissociative attachment": "e⁻ + MoO2Cl(NEtMe) → MoOCl(NEtMe)⁻ + O", "eV": {"ωB97M-V": 4.85, "PBE0-D3(BJ)": 5.15, "r²SCAN-D4": 5.66, "B2GP-PLYP-D3(BJ)": 5.62}, "agreement": "They agree on its sign, and span 0.81 eV (17% of ωB97M-V's).", "of_which_eV": {"zero-point": -0.17, "spin–orbit": -0.01}, "dissociation_energy_of_MoO2Cl(NEtMe)⁻_into_these_in_ωB97M-V_eV": 6.64}, {"dissociative attachment": "e⁻ + MoO2Cl(NEtMe) → MoOCl(NEtMe) + O⁻", "eV": {"ωB97M-V": 4.79, "PBE0-D3(BJ)": 4.96, "r²SCAN-D4": 5.31, "B2GP-PLYP-D3(BJ)": 5.5}, "agreement": "They agree on its sign, and span 0.71 eV (15% of ωB97M-V's).", "of_which_eV": {"zero-point": -0.12, "spin–orbit": 0.0}, "dissociation_energy_of_MoO2Cl(NEtMe)⁻_into_these_in_ωB97M-V_eV": 6.58}, {"ion pair": "e⁻ + MoO2Cl(NEtMe) → MoOCl(NEtMe)⁺ + O⁻ + e⁻", "eV": {"ωB97M-V": 12.21, "PBE0-D3(BJ)": 12.26, "r²SCAN-D4": 12.42, "B2GP-PLYP-D3(BJ)": 12.88}, "agreement": "They agree on its sign, and span 0.67 eV (5% of ωB97M-V's).", "of_which_eV": {"zero-point": -0.1, "spin–orbit": 0.0}}]}, {"parts": [{"species": "MoO2(NEtMe)", "name": "(ethylmethylamido)dioxomolybdenum", "spins": {"MoO2(NEtMe)": "doublet", "MoO2(NEtMe)⁺": "singlet", "MoO2(NEtMe)⁻": "singlet"}, "in_ωB97M-V_eV": {"adiabatic ionisation energy": 8.03, "adiabatic electron affinity": 1.64}}, {"species": "Cl", "name": "chlorine atom", "spins": {"Cl": "doublet", "Cl⁺": "triplet", "Cl⁻": "singlet"}, "in_ωB97M-V_eV": {"adiabatic ionisation energy": 12.99, "adiabatic electron affinity": 3.59}}], "thresholds": [{"bond dissociation energy at 0 K": "MoO2Cl(NEtMe) → MoO2(NEtMe) + Cl", "eV": {"ωB97M-V": 4.24, "PBE0-D3(BJ)": 4.33, "r²SCAN-D4": 4.47, "B2GP-PLYP-D3(BJ)": 4.51}, "agreement": "They agree on its sign, and span 0.27 eV (6% of ωB97M-V's).", "of_which_eV": {"zero-point": -0.06, "spin–orbit": -0.04}}, {"dissociative ionisation": "e⁻ + MoO2Cl(NEtMe) → MoO2(NEtMe)⁺ + Cl + 2 e⁻", "eV": {"ωB97M-V": 12.28, "PBE0-D3(BJ)": 12.22, "r²SCAN-D4": 12.24, "B2GP-PLYP-D3(BJ)": 12.08}, "agreement": "They agree on its sign, and span 0.20 eV (2% of ωB97M-V's).", "of_which_eV": {"zero-point": -0.05, "spin–orbit": -0.04}, "dissociation_energy_of_MoO2Cl(NEtMe)⁺_into_these_in_ωB97M-V_eV": 3.36}, {"dissociative ionisation": "e⁻ + MoO2Cl(NEtMe) → MoO2(NEtMe) + Cl⁺ + 2 e⁻", "eV": {"ωB97M-V": 17.23, "PBE0-D3(BJ)": 17.3, "r²SCAN-D4": 17.49, "B2GP-PLYP-D3(BJ)": 17.39}, "agreement": "They agree on its sign, and span 0.26 eV (2% of ωB97M-V's).", "of_which_eV": {"zero-point": -0.06, "spin–orbit": -0.01}, "dissociation_energy_of_MoO2Cl(NEtMe)⁺_into_these_in_ωB97M-V_eV": 8.32}, {"dissociative attachment": "e⁻ + MoO2Cl(NEtMe) → MoO2(NEtMe)⁻ + Cl", "eV": {"ωB97M-V": 2.61, "PBE0-D3(BJ)": 2.92, "r²SCAN-D4": 3.12, "B2GP-PLYP-D3(BJ)": 3.06}, "agreement": "They agree on its sign, and span 0.51 eV (20% of ωB97M-V's).", "of_which_eV": {"zero-point": -0.1, "spin–orbit": -0.04}, "dissociation_energy_of_MoO2Cl(NEtMe)⁻_into_these_in_ωB97M-V_eV": 4.4}, {"dissociative attachment": "e⁻ + MoO2Cl(NEtMe) → MoO2(NEtMe) + Cl⁻", "eV": {"ωB97M-V": 0.66, "PBE0-D3(BJ)": 0.81, "r²SCAN-D4": 0.89, "B2GP-PLYP-D3(BJ)": 1.0}, "agreement": "They agree on its sign, and span 0.34 eV (52% of ωB97M-V's).", "of_which_eV": {"zero-point": -0.06, "spin–orbit": 0.0}, "dissociation_energy_of_MoO2Cl(NEtMe)⁻_into_these_in_ωB97M-V_eV": 2.45}, {"ion pair": "e⁻ + MoO2Cl(NEtMe) → MoO2(NEtMe)⁺ + Cl⁻ + e⁻", "eV": {"ωB97M-V": 8.69, "PBE0-D3(BJ)": 8.7, "r²SCAN-D4": 8.67, "B2GP-PLYP-D3(BJ)": 8.58}, "agreement": "They agree on its sign, and span 0.12 eV (1% of ωB97M-V's).", "of_which_eV": {"zero-point": -0.05, "spin–orbit": 0.0}}]}, {"parts": [{"species": "MoO2Cl", "name": "chlorodioxomolybdenum", "spins": {"MoO2Cl": "doublet", "MoO2Cl⁺": "singlet", "MoO2Cl⁻": "triplet"}, "in_ωB97M-V_eV": {"adiabatic ionisation energy": 9.43, "adiabatic electron affinity": 2.57}}, {"species": "NEtMe", "name": "ethylmethylaminyl radical", "spins": {"NEtMe": "doublet", "NEtMe⁺": "singlet", "NEtMe⁻": "singlet"}, "in_ωB97M-V_eV": {"adiabatic ionisation energy, to NEtMe⁺ (rearranged)": 5.19, "adiabatic electron affinity": 0.57}, "notes": ["NEtMe⁺ has 1 stretched or broken C–H bond (1.97 Å) and 1 new N–H contact at a bonding distance (1.02 Å).", "In the search's def2-SVP, the lowest form with the neutral's bonds is a triplet 3.6 eV higher, which may not be a minimum."]}], "thresholds": [{"bond dissociation energy at 0 K": "MoO2Cl(NEtMe) → MoO2Cl + NEtMe", "eV": {"ωB97M-V": 3.53, "PBE0-D3(BJ)": 3.6, "r²SCAN-D4": 3.62, "B2GP-PLYP-D3(BJ)": 3.9}, "agreement": "They agree on its sign, and span 0.37 eV (10% of ωB97M-V's).", "of_which_eV": {"zero-point": -0.16, "spin–orbit": 0.0}}, {"dissociative ionisation": "e⁻ + MoO2Cl(NEtMe) → MoO2Cl⁺ + NEtMe + 2 e⁻", "eV": {"ωB97M-V": 12.97, "PBE0-D3(BJ)": 12.95, "r²SCAN-D4": 12.84, "B2GP-PLYP-D3(BJ)": 12.96}, "agreement": "They agree on its sign, and span 0.13 eV (1% of ωB97M-V's).", "of_which_eV": {"zero-point": -0.14, "spin–orbit": 0.0}, "dissociation_energy_of_MoO2Cl(NEtMe)⁺_into_these_in_ωB97M-V_eV": 4.06}, {"dissociative ionisation": "e⁻ + MoO2Cl(NEtMe) → MoO2Cl + NEtMe⁺ (rearranged) + 2 e⁻", "eV": {"ωB97M-V": 8.73, "PBE0-D3(BJ)": 8.88, "r²SCAN-D4": 8.98, "B2GP-PLYP-D3(BJ)": 9.07}, "agreement": "They agree on its sign, and span 0.34 eV (4% of ωB97M-V's).", "of_which_eV": {"zero-point": -0.03, "spin–orbit": 0.0}, "dissociation_energy_of_MoO2Cl(NEtMe)⁺_into_these_in_ωB97M-V_eV": -0.19}, {"dissociative attachment": "e⁻ + MoO2Cl(NEtMe) → MoO2Cl⁻ + NEtMe", "eV": {"ωB97M-V": 0.97, "PBE0-D3(BJ)": 1.13, "r²SCAN-D4": 1.29, "B2GP-PLYP-D3(BJ)": 1.62}, "agreement": "They agree on its sign, and span 0.65 eV (67% of ωB97M-V's).", "of_which_eV": {"zero-point": -0.19, "spin–orbit": 0.0}, "dissociation_energy_of_MoO2Cl(NEtMe)⁻_into_these_in_ωB97M-V_eV": 2.76}, {"dissociative attachment": "e⁻ + MoO2Cl(NEtMe) → MoO2Cl + NEtMe⁻", "eV": {"ωB97M-V": 2.97, "PBE0-D3(BJ)": 3.11, "r²SCAN-D4": 3.11, "B2GP-PLYP-D3(BJ)": 3.33}, "agreement": "They agree on its sign, and span 0.36 eV (12% of ωB97M-V's).", "of_which_eV": {"zero-point": -0.24, "spin–orbit": 0.0}, "dissociation_energy_of_MoO2Cl(NEtMe)⁻_into_these_in_ωB97M-V_eV": 4.76}, {"ion pair": "e⁻ + MoO2Cl(NEtMe) → MoO2Cl⁻ + NEtMe⁺ (rearranged) + e⁻", "eV": {"ωB97M-V": 6.16, "PBE0-D3(BJ)": 6.41, "r²SCAN-D4": 6.66, "B2GP-PLYP-D3(BJ)": 6.79}, "agreement": "They agree on its sign, and span 0.63 eV (10% of ωB97M-V's).", "of_which_eV": {"zero-point": -0.06, "spin–orbit": 0.0}}]}], "notes": ["In ωB97M-V the lowest dissociative ionisation here is e⁻ + MoO2Cl(NEtMe) → MoO2Cl + NEtMe⁺ (rearranged) + 2 e⁻, at 8.73 eV. It's the lowest in the other methods too.", "Of the thresholds given, the lowest whose ion keeps its own bonds is e⁻ + MoO2Cl(NEtMe) → MoO2(NEtMe)⁺ + Cl + 2 e⁻, at 12.28 eV.", "In ωB97M-V the form found of MoO2Cl(NEtMe)⁺ lies 0.19 eV above MoO2Cl and NEtMe⁺ (rearranged), so it's at best metastable, and a loose complex of those would be lower.", "In ωB97M-V the lowest dissociative attachment here is e⁻ + MoO2Cl(NEtMe) → MoO2(NEtMe) + Cl⁻, at 0.66 eV. It's the lowest in the other methods too."]}, "structures": [{"species": "MoO2Cl(NEtMe)", "spin": "singlet", "starts_relaxed": {"by the learned potential": 32, "by DFT": 3}, "in_ωB97X-D3(BJ)": {"parts": [{"part": "Mo", "count": 1, "Hirshfeld_charge_e": 0.87}, {"part": "O", "count": 2, "distances_Å": {"Mo–O": 1.677}, "Hirshfeld_charge_e": -0.36}, {"part": "Cl", "count": 1, "distances_Å": {"Mo–Cl": 2.28}, "Hirshfeld_charge_e": -0.22}, {"part": "NEtMe", "count": 1, "distances_Å": {"Mo–N": 1.891}, "Hirshfeld_charge_e": 0.06}], "angles_degrees": {"Cl–Mo–N": [108], "Cl–Mo–O": [110, 111], "N–Mo–O": [108], "O–Mo–O": [112]}, "zero_point_energy_eV": 3.261, "atoms_Å": "Mo 0.000 0.000 0.000; O 1.199 -0.921 0.725; O -0.357 -0.552 -1.540; Cl 0.617 2.194 -0.059; C -1.526 -1.856 2.868; C -1.443 -0.377 2.507; N -1.559 -0.140 1.062; C -2.914 -0.170 0.524; H -2.482 -2.299 2.547; H -0.705 -2.410 2.388; H -1.442 -1.988 3.957; H -0.485 0.040 2.855; H -2.236 0.204 3.009; H -3.416 -1.119 0.776; H -3.503 0.663 0.943; H -2.891 -0.068 -0.569"}}, {"species": "MoO2Cl(NEtMe)⁺", "spin": "doublet", "⟨S²⟩_in_ωB97M-V": 0.76, "starts_relaxed": {"by the learned potential": 30, "by DFT": 3}, "in_ωB97X-D3(BJ)": {"parts": [{"part": "Mo", "count": 1, "Hirshfeld_charge_e": 0.98, "Hirshfeld_spin": -0.01}, {"part": "O", "count": 1, "distances_Å": {"Mo–O": 1.651}, "Hirshfeld_charge_e": -0.25, "Hirshfeld_spin": 0.06}, {"part": "O", "count": 1, "distances_Å": {"Mo–O": 1.649}, "Hirshfeld_charge_e": -0.24, "Hirshfeld_spin": 0.0}, {"part": "Cl", "count": 1, "distances_Å": {"Mo–Cl": 2.218}, "Hirshfeld_charge_e": -0.07, "Hirshfeld_spin": 0.01}, {"part": "NEtMe", "count": 1, "distances_Å": {"Mo–N": 2.096}, "Hirshfeld_charge_e": 0.57, "Hirshfeld_spin": 0.93}], "angles_degrees": {"Cl–Mo–N": [114], "Cl–Mo–O": [112, 114], "N–Mo–O": [103, 108], "O–Mo–O": [107]}, "zero_point_energy_eV": 3.202, "atoms_Å": "Mo 0.000 0.000 0.000; O 0.876 -0.357 1.353; O -0.607 -1.423 -0.569; Cl 1.162 1.072 -1.556; C -0.227 2.759 1.566; C -1.646 2.286 1.308; N -1.725 1.018 0.616; C -3.034 0.447 0.396; H 0.341 2.880 0.629; H -0.253 3.749 2.045; H 0.313 2.083 2.246; H -2.222 3.008 0.693; H -2.231 2.175 2.244; H -3.830 1.177 0.594; H -3.145 -0.420 1.077; H -3.101 0.050 -0.630"}}, {"species": "MoO2Cl(NEtMe)⁻", "spin": "doublet", "⟨S²⟩_in_ωB97M-V": 0.75, "starts_relaxed": {"by the learned potential": 30, "by DFT": 3}, "in_ωB97X-D3(BJ)": {"parts": [{"part": "Mo", "count": 1, "Hirshfeld_charge_e": 0.69, "Hirshfeld_spin": 0.78}, {"part": "O", "count": 2, "distances_Å": {"Mo–O": 1.713}, "Hirshfeld_charge_e": -0.49, "Hirshfeld_spin": 0.02}, {"part": "Cl", "count": 1, "distances_Å": {"Mo–Cl": 2.383}, "Hirshfeld_charge_e": -0.36, "Hirshfeld_spin": 0.07}, {"part": "NEtMe", "count": 1, "distances_Å": {"Mo–N": 1.992}, "Hirshfeld_charge_e": -0.35, "Hirshfeld_spin": 0.07}], "angles_degrees": {"Cl–Mo–N": [96], "Cl–Mo–O": [113, 114], "N–Mo–O": [108], "O–Mo–O": [117]}, "zero_point_energy_eV": 3.195, "atoms_Å": "Mo 0.000 0.000 0.000; O 0.106 -1.709 0.043; O 0.339 0.754 -1.503; Cl 1.091 1.033 1.850; C -2.447 -0.449 2.772; C -2.269 0.799 1.898; N -1.846 0.516 0.540; C -2.917 0.055 -0.317; H -3.194 -1.139 2.346; H -1.492 -0.993 2.845; H -2.774 -0.179 3.792; H -1.522 1.456 2.369; H -3.224 1.366 1.871; H -3.317 -0.943 -0.034; H -3.769 0.768 -0.313; H -2.559 -0.024 -1.356"}}], "notes_on_the_results": {"doubts": ["ωB97M-V lies 0.31 eV outside the other functionals' range for e⁻ + MoO2Cl(NEtMe) → MoO2(NEtMe)⁻ + Cl, so the main value is unsure. In smaller compounds of transition metals where it did so, CCSD(T) usually lay towards the others.", "The singlet of MoOCl(NEtMe) lies too close to its triplet to be sure of its spin.", "In the reference determinant of B2GP-PLYP-D3(BJ), MoOCl(NEtMe)⁺ is a mixture of spins (⟨S²⟩ is 1.13, against 0.75 for a pure doublet), which makes B2GP-PLYP-D3(BJ) less sure.", "The singlet of MoO2Cl⁻ lies too close to its triplet to be sure of its spin."]}, "run_times": ["search over shapes, conformers and spins, with the learned potential OrbMol-v2, 2 runs (15 to 16 atoms): 44 to 98 s each on 4 vCPUs (AMD EPYC).", "ωB97X-D3(BJ) relaxations of a neutral species, with its vibrations, and its single points in four functionals and with spin–orbit coupling, and its ions at that structure, its Hartree–Fock orbitals and its dipole in small fields, in PySCF, 3 runs (15 to 16 atoms): 741 to 2,183 s each on 8 vCPUs (AMD EPYC).", "search over the ions' shapes, conformers and spins, with the learned potential OrbMol-v2, 5 runs (4 to 16 atoms): 28 to 153 s each on 4 vCPUs (AMD EPYC).", "ωB97X-D3(BJ) relaxations of a cation, with its vibrations, and its single points in four functionals and with spin–orbit coupling, in PySCF, 3 runs (15 to 16 atoms): 928 to 2,054 s each on 8 vCPUs (AMD EPYC, Intel Xeon).", "ωB97X-D3(BJ) relaxations of an anion, with its vibrations, and its single points in four functionals and with spin–orbit coupling, in PySCF, 3 runs (15 to 16 atoms): 1,146 to 2,536 s each on 8 vCPUs (AMD EPYC, Intel Xeon).", "ωB97X-D3(BJ) relaxations of a neutral species, with its vibrations, and its single points in four functionals and with spin–orbit coupling, and its ions at that structure, its Hartree–Fock orbitals and its dipole in small fields, in PySCF, 4 runs (1 to 12 atoms): 20 to 1,037 s each on 4 vCPUs (AMD EPYC).", "ωB97X-D3(BJ) relaxations of a cation, with its vibrations, and its single points in four functionals and with spin–orbit coupling, in PySCF, 4 runs (1 to 12 atoms): 7 to 528 s each on 4 vCPUs (AMD EPYC).", "ωB97X-D3(BJ) relaxations of an anion, with its vibrations, and its single points in four functionals and with spin–orbit coupling, in PySCF, 4 runs (1 to 12 atoms): 10 to 722 s each on 4 vCPUs (AMD EPYC)."]}